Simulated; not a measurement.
{"formula": "YTaFe4", "space_group": "F-43m", "property": "Bader charges", "method": {"name": "r²SCAN, with Bader's analysis of the density", "program": "our DFT code", "known_error": "In our tests on over 100 crystals, our DFT code's and VASP's mean charges of an element differed by 0.01 e in the median, and by about 0.3 e at most, in perchlorates, where our DFT code's match a calculation with all the electrons."}, "notes": ["A Bader charge is not an oxidation state: in a salt it's usually smaller, and in an alloy it also counts how the atoms share the space.", "Our own script averages the atoms' charges, and gives any maximum of the density on a bond between two like atoms of a non-metal or metalloid to those atoms.", "Electrons between the atoms, as in an electride, count as an atom's unless the density has a maximum there.", "The values leave out spin–orbit coupling.", "The remaining notes are on the crystal's structure and ground state.", "r²SCAN puts the magnetic metals Cr, Fe and Co too low in energy beside many of their compounds, so one that has been made can seem unstable, most of all where that element is among its competing phases.", "The magnetic orders were compared without spin–orbit coupling, which is strong on Ta, and can change which is lowest.", "r²SCAN can give a metal moments that are too large, or that the real one lacks, and can choose the wrong order."], "structure": {"cell": {"a": 7.11}, "sites": [["Y", "4a", 0, 0, 0], ["Ta", "4c", 0.25, 0.25, 0.25], ["Fe", "16e", 0.6246, 0.6246, 0.6246]], "relaxed_in": "r²SCAN", "starting_structure": "a calculated one from the Alexandria database"}, "values": {"mean_charges_e": {"Y": 1.48, "Ta": 0.51, "Fe": -0.5}, "mean_basin_volumes_Å3": {"Y": 13.5, "Ta": 18.4, "Fe": 14.5}}, "ground_state": {"method": "r²SCAN", "program": "our DFT code", "energy_above_hull_meV_per_atom": 100, "magnetic_order": "ferrimagnetic"}, "run_times": {"this_property": ["Our DFT code, r²SCAN single point with Bader charges (6 atoms, 1,024 k-points, spin-polarised): 33 s on 4 vCPUs (AMD EPYC)."]}}